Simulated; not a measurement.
{"step": "H2* → 2 H*", "covered_by": "(MeCp)*, 2 in the cell, or 1.2 a nm²", "abbreviations": {"MeCp": "methylcyclopentadienyl, C6H7"}, "face": "Ir(111)", "about": "Part of a network of reactions for the thermal atomic layer deposition of Ir on itself. The slab was cut from the crystal at rev-vdW-DF2's lattice (a = 3.859 Å), and is 11.1 Å thick, with its lowest 67% of atoms held. In rev-vdW-DF2's tests of this slab with Cl, CO and an adatom, a finer k-mesh than the energies' moved an energy of adsorption by up to 0.02 eV (1.0%), a wider cell (where the site was the same) by 0.05 eV (2.3%), and more held layers by 0.06 eV (2.9%), where the percentages are of those energies' mean size.", "method": "Plane-wave PAW DFT in our DFT code. rev-vdW-DF2 made the structures and vibrations, from starts that learned potentials proposed, and r²SCAN+rVV10, optB88-vdW and RPBE are single points on those structures. optB88-vdW is close kin to rev-vdW-DF2, so their agreement shows little. RPBE has no dispersion, so it binds large fragments too weakly, to the slab and to each other. A star marks what is adsorbed. Energies are electronic, with no zero-point energy unless they say so. PET-MAD ran with D3 dispersion. The slab is Ir150, with its lowest 100 atoms held, in a cell of 1.61 nm² by 27.5 Å, with a dipole correction. Its k-mesh is 2×2 shifted for structures and 3×3 shifted for energies, which are extrapolated from a Gaussian smearing of 0.2 eV. Each energy had a search for lower electronic states. rev-vdW-DF2's also tested for a magnet, and the other methods have spin only where it found one. In a bond or a structure the slab's atoms are marked (s) and the layer's (l), and z is from the slab's highest atom under the layer alone. Atoms count as bonded within 1.22 times the sum of their covalent radii plus 0.1 Å, and hollows of different stacking aren't told apart. Wavenumbers are with the slab held still, so by the reduced mass the stretch of a bond to one of its atoms is too low, by up to about half where that atom is much the lighter. The layer is held still too, so the stretch of a heavy atom's bond to one of its light atoms can be several times too low. The layer's copies are spectators, and whatever the equation names is added to them. Every structure has that same count, which stay whole on the slab but are arranged anew, and its energy is taken against the layer alone, as its own search arranged it, which needn't be the lowest way. What is added can squeeze the spectators into the rest of a small cell, which can cost more than on a wide face at this coverage. Only a metal atom that is added, bare or in a complex, may bond to spectators, and not if one of its ligands is their like. Any other bond to one counts as another species, and so as another step. Whether such a layer would form, or last at a process's temperature, isn't tested here. Each reactant and product is at its lowest found, in a cell of its own with the whole layer. But H2* was sought by landing the free molecule, so a lower form may lie behind a barrier. A path may pass through such a form, and the values still count from the given one.", "the_layer_alone_in_rev-vdW-DF2": {"copies_by_their_bonds": {"C to 1 Ir (×5)": 2}}, "search": "The learned potential PET-MAD began 18 scans and 40 guesses with the bonds half made, tried tops in 80 further arrangements of the spectators, and refined the lowest. DFT tried 3 of its lowest paths, and a lower one may exist. Moves between sites, of the spectators too, are taken to be faster than the step.", "known_errors": ["Against 15 barriers of small molecules on Ru, Rh, Ir and NiAl, derived from measurements (three are those of functionals that match molecular beams, one of them RPBE), the mean absolute error was 0.41 eV (46% of the mean size) in rev-vdW-DF2, 0.50 (55%) in r²SCAN+rVV10, 0.35 (39%) in optB88-vdW and 0.16 (18%) in RPBE. On average rev-vdW-DF2 put the 7 from the gas 0.56 eV (77%) too low, the 5 splittings on the surface 0.29 eV (31%) too low and the 3 recombinations 0.28 eV (22%) too high. In rev-vdW-DF2, 29 differences between them of over 0.2 eV (0.87 on average) were 58% off, and 86% had the right sign. So rev-vdW-DF2 missed our pass mark (0.2 eV and 25%, with differences under 50% off and 85% right in sign). RPBE met it. Trends between faces are barely tested. No measured case had a halogen, a precursor or a large ligand, or was on Mo or a silicide.", "That check is of clean faces. Among spectators only two values were checked, water's binding among O on Ru and CO's barrier to burning among O on Rh (with 0.44 of a layer, against the measured 0.5), and the mean absolute error was 0.18 eV (20% of the mean size) in rev-vdW-DF2, 0.33 (37%) in r²SCAN+rVV10, 0.18 (21%) in optB88-vdW and 0.27 (30%) in RPBE. These are too few for a pass.", "A lower arrangement may exist. A fragment that is no step's reactant has seldom had such a start.", "Of 161 random states and tops on covered faces, a search twice as long from another seed found one lower by over 0.1 eV for 29 (18%), by 1.12 eV at most, and only a higher one for 25. It found one for 1 of the 2 that had none.", "In 14 random cases with no spin in the narrower cells, VASP's r²SCAN+rVV10 gave the saddles' heights over their two ends within 0.008 eV of this program's on average (1.0% of their mean size), and 0.04 eV at worst."], "outcome": "The top is a saddle that was converged on DFT's forces, with a negative curvature along its mode. DFT relaxations from its two sides gave the structures before and after it. Those could stop at 0.05 eV/Å, so either may be a shelf and no true minimum. The saddle's mode hardly changes the reacting H–H distance, so it's mainly another motion, such as a turn, a slide or an approach to the slab.", "top_above_the_reactants_eV": {"covered": {"rev-vdW-DF2": 0.14, "r²SCAN+rVV10": 0.08, "optB88-vdW": 0.16, "RPBE": 0.23, "range": "0.15 eV, 98% of their mean size (0.08 eV without RPBE)"}, "clean": {"rev-vdW-DF2": 0.06, "r²SCAN+rVV10": 0.0, "optB88-vdW": 0.07, "RPBE": 0.16}}, "top_above_the_free_molecule_eV": {"covered": {"rev-vdW-DF2": 0.06, "r²SCAN+rVV10": -0.01, "optB88-vdW": 0.06, "RPBE": 0.25, "range": "0.26 eV, of values near zero (0.07 eV without RPBE)", "signs": "too near zero to tell"}, "clean": {"rev-vdW-DF2": 0.01, "r²SCAN+rVV10": -0.06, "optB88-vdW": 0.01, "RPBE": 0.18}}, "top_above_the_products_eV": {"covered": {"rev-vdW-DF2": 0.91, "r²SCAN+rVV10": 1.06, "optB88-vdW": 0.84, "RPBE": 0.79, "range": "0.27 eV, 30% of their mean size (0.22 eV without RPBE)"}, "clean": {"rev-vdW-DF2": 1.01, "r²SCAN+rVV10": 1.19, "optB88-vdW": 0.95, "RPBE": 0.93}}, "reaction_energy_eV": {"covered": {"rev-vdW-DF2": -0.77, "r²SCAN+rVV10": -0.98, "optB88-vdW": -0.68, "RPBE": -0.56, "range": "0.42 eV, 56% of their mean size (0.30 eV without RPBE)", "signs": "agree"}, "clean": {"rev-vdW-DF2": -0.96, "r²SCAN+rVV10": -1.18, "optB88-vdW": -0.88, "RPBE": -0.77}}, "rise_of_the_top_from_the_clean_face_eV": {"rev-vdW-DF2": 0.04, "r²SCAN+rVV10": 0.04, "optB88-vdW": 0.04, "RPBE": 0.07, "range": "0.03 eV, of values near zero (0.00 eV without RPBE)", "signs": "agree"}, "rates": {"about": "By transition-state theory, at kT/h over the highest in free energy of the top and the two sides, with no tunnelling, diffusion or count of equivalent paths. Where two fragments meet, a constant is per site, and is to be multiplied by both coverages. The adsorbate's atoms vibrate harmonically on a rigid slab, with imaginary modes and those under 50 cm⁻¹ raised to that, which understates the entropy of what is loosely bound. They leave out the layer's own vibrations and the entropy of its arrangements.", "°C": [200, 300, 400], "forward": {"rev-vdW-DF2_zero_point_change_to_the_top_eV": -0.01, "rev-vdW-DF2_prefactor_over_the_top_at_300_°C_per_s": "2.6e+12", "log10_rate_constant_per_s": {"rev-vdW-DF2": [11.1, 11.3, 11.5], "r²SCAN+rVV10": [11.7, 11.9, 11.9], "optB88-vdW": [10.8, 11.1, 11.3], "RPBE": [10.1, 10.5, 10.8], "range": [1.6, 1.4, 1.1], "range_without_RPBE": [0.9, 0.8, 0.6]}}, "backward": {"rev-vdW-DF2_zero_point_change_to_the_top_eV": -0.08, "rev-vdW-DF2_prefactor_over_the_top_at_300_°C_per_s": "2.2e+14", "log10_rate_constant_per_s": {"rev-vdW-DF2": [5.4, 7.1, 8.3], "r²SCAN+rVV10": [3.8, 5.8, 7.2], "optB88-vdW": [6.0, 7.6, 8.8], "RPBE": [6.6, 8.1, 9.1], "range": [2.8, 2.3, 1.9], "range_without_RPBE": [2.2, 1.8, 1.6]}}, "from_the_gas": {"about": "Of an ideal gas that is trapped at every collision, and then either leaves or takes this step, on 15 sites a nm². It assumes a free way to where the path begins, which may be a ready hole in the layer, so the real chance may be orders of magnitude lower.", "collisions_per_site_and_s_at_10_Pa": [57000.0, 52000.0, 48000.0], "log10_chance_per_collision_if_the_way_in_is_free": {"rev-vdW-DF2": [-1.1, -0.8, -0.7], "r²SCAN+rVV10": [-0.5, -0.4, -0.3], "optB88-vdW": [-1.1, -0.8, -0.7], "RPBE": [-3.1, -2.5, -2.0], "range": [2.6, 2.1, 1.7], "range_without_RPBE": [0.6, 0.4, 0.4]}}}, "in_rev-vdW-DF2": {"apart": {"H2*": "it lies clear of the slab", "H*": "H to 1 Ir"}, "along_the_path": {"before": {"eV_against_the_top_on_the_structures_mesh": -0.11, "parting_H1–H2_Å": 0.75, "bonded": "it lies clear of the slab"}, "top": {"eV_against_the_top_on_the_structures_mesh": 0.0, "parting_H1–H2_Å": 0.77, "bonded": "no bond to the slab"}, "after": {"eV_against_the_top_on_the_structures_mesh": -0.81, "parting_H1–H2_Å": 1.99, "bonded": "H to 1 Ir; H to 2 Ir"}}, "at_the_top": {"bonds_to_the_slab_Å": "none, and the nearest contact is 2.39 Å", "own_bonds_Å": {"H1–H2": 0.77}, "bader_charge_e": 0.01, "bader_charges_e": {"H1": 0.01, "H2": -0.0}, "work_function_eV": {"the_layer_alone": 4.43, "with_it": 4.35}, "wavenumbers_cm-1": "356i 112i 196 246 334 3999", "to_the_nearest_spectators_Å": ["H2–H(l) 3.27", "H1–H(l) 3.40"], "structure_Å": "H1 0.00 0.00 2.19; H2 0.61 0.47 2.22; H(l) 0.99 3.71 2.40; H(l) -3.11 1.23 2.79"}}, "notes": ["Some of the clean face's values are from a cell of another width.", "On the clean face, the saddle's mode hardly changes the reacting H–H distance, so it's mainly another motion, such as a turn, a slide or an approach to the slab."], "doubts": ["Some of these results are doubtful; see the notes after them."], "notes_on_the_results": {"doubts": ["The top has a second imaginary mode, of 112i cm⁻¹, so a lower structure may lie near.", "The clean face's top has a second imaginary mode, of 129i cm⁻¹, so a lower structure may lie near."]}, "run_times": ["a search for a fragment's layers with the learned potential PET-MAD (241 atoms): 2,875 s on 16 vCPUs (AMD EPYC).", "anneals by molecular dynamics, and relaxations with a learned potential, and not DFT (176 atoms): 143 s on one shared H100.", "relaxations with a learned potential, and not DFT (176 atoms): 1 s on one shared H100.", "rev-vdW-DF2 relaxation of a slab in our DFT code, 4 runs (176 atoms): 231 to 482 s each on 16 vCPUs (AMD EPYC).", "a run of our DFT code that needed more memory, 3 runs (176 to 178 atoms): 239 to 495 s each on 16 vCPUs (AMD EPYC, Intel Xeon).", "rev-vdW-DF2 single point on a slab in our DFT code, with a search for lower electronic states, 3 runs (176 to 178 atoms): 678 to 2,517 s each on 32 vCPUs (AMD EPYC, Intel Xeon).", "a search for a fragment's poses with the learned potential PET-MAD (152 atoms): 260 s on 16 vCPUs (AMD EPYC).", "a search for a step's saddles with the learned potential PET-MAD, 2 runs (152 to 178 atoms): 2,385 to 3,122 s each on 16 vCPUs (AMD EPYC).", "a search for a fragment's poses among spectators with the learned potential PET-MAD (178 atoms): 425 s on 16 vCPUs (AMD EPYC).", "rev-vdW-DF2 search for a saddle and its ends in our DFT code, with the learned potential PET-MAD choosing the steps (178 atoms): 3,779 s on 16 vCPUs (AMD EPYC).", "r²SCAN+rVV10 single point on a slab in our DFT code, with a search for lower electronic states, 2 runs (176 to 178 atoms): 630 to 2,171 s each on 16 vCPUs (AMD EPYC, Intel Xeon).", "optB88-vdW single point on a slab in our DFT code, with a search for lower electronic states, 2 runs (176 to 178 atoms): 245 to 334 s each on 16 vCPUs (AMD EPYC, Intel Xeon).", "RPBE single point on a slab in our DFT code, with a search for lower electronic states, 2 runs (176 to 178 atoms): 196 to 372 s each on 16 vCPUs (AMD EPYC, Intel Xeon).", "rev-vdW-DF2 single point on a slab in our DFT code, with a search for lower electronic states (176 atoms): 246 s on 16 vCPUs (AMD EPYC).", "rev-vdW-DF2 force constants of an adsorbate by finite differences in our DFT code (178 atoms): 2,518 s on 16 vCPUs (Intel Xeon)."]}